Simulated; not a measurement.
{"material": "amorphous Hf₅₅Lu₃₄Al₁₁ oxide", "nominal_atomic_percent": {"Al": 3.96, "Hf": 19.82, "Lu": 12.25, "O": 63.96}, "how_its_cells_were_made": "The learned potential PET-MAD-S 1.6 cooled 6 melts of about 99 atoms (starting temperature 4100 to 4500 K) at 91 to 99 K/ps, with its pressure corrected to DFT's, to 45% of their starting temperature, and then to 300 K in a few ps. VASP, in r²SCAN+rVV10 without spin, then relaxed each glass's atoms and volume at 0 K. Springs kept the hot anions from pairing. So fast a quench leaves more disorder than a real glass has, and the composition may really crystallise or unmix.", "cell": "Number 6 of 6. One cell's values scatter about the glass's.", "atoms_in_the_cell": {"Al": 4, "Hf": 20, "Lu": 12, "O": 64}, "structure": {"method": "A learned potential's quench, last relaxed in r²SCAN+rVV10 by our DFT code.", "cubic_cell_side_angstrom": 10.955, "positions_angstrom": {"Al": [[0.45, 2.42, 2.84], [6.44, 4.33, 0.7], [5.36, 8.85, 9.26], [0.39, 10.81, 0.93]], "Hf": [[2.76, 9.42, 7.0], [2.73, 4.24, 7.22], [3.61, 10.05, 0.54], [7.94, 8.67, 7.51], [8.08, 4.65, 8.5], [9.72, 7.57, 0.09], [3.18, 6.83, 4.88], [9.83, 2.14, 10.75], [5.91, 9.42, 4.23], [5.28, 1.27, 6.66], [0.34, 5.0, 0.08], [5.36, 6.72, 7.26], [3.48, 4.61, 1.9], [7.76, 0.76, 8.73], [10.71, 6.6, 8.14], [0.44, 0.84, 5.9], [8.51, 3.74, 2.59], [8.17, 6.9, 2.77], [4.6, 1.82, 10.27], [10.68, 8.58, 5.03]], "Lu": [[9.26, 3.86, 5.61], [8.17, 0.54, 4.97], [2.96, 2.82, 4.44], [2.75, 10.45, 3.66], [7.19, 10.1, 0.74], [2.56, 7.44, 9.49], [4.41, 4.94, 9.85], [4.78, 7.55, 1.64], [5.79, 1.55, 2.75], [6.08, 4.3, 4.97], [10.74, 9.85, 8.99], [1.66, 1.75, 8.94]], "O": [[5.35, 0.56, 0.7], [1.91, 10.46, 1.68], [5.77, 1.35, 8.75], [0.43, 3.24, 9.93], [7.48, 9.3, 5.55], [5.44, 8.97, 0.11], [9.94, 3.66, 1.07], [9.78, 7.81, 6.62], [1.69, 2.56, 6.71], [9.73, 1.87, 6.04], [3.62, 9.41, 9.08], [10.09, 10.52, 4.9], [6.55, 4.41, 9.88], [9.58, 7.95, 3.58], [0.26, 0.65, 10.25], [6.39, 7.72, 3.17], [10.27, 6.22, 1.43], [8.11, 5.19, 4.07], [3.79, 1.24, 3.35], [7.37, 6.6, 7.85], [9.57, 5.54, 9.74], [5.26, 6.25, 5.32], [7.28, 1.04, 6.81], [8.07, 8.1, 1.05], [0.58, 6.87, 10.14], [10.64, 1.26, 1.73], [1.15, 8.41, 8.09], [4.39, 9.6, 2.47], [7.0, 9.77, 9.25], [1.26, 1.44, 4.13], [7.68, 5.3, 1.54], [7.38, 4.01, 6.71], [1.05, 0.09, 7.71], [4.73, 3.75, 3.3], [10.62, 9.34, 0.31], [5.75, 0.41, 4.87], [9.84, 5.02, 7.25], [5.79, 8.69, 7.48], [3.4, 3.07, 8.99], [7.48, 2.57, 4.04], [4.65, 3.34, 0.57], [1.87, 3.49, 2.49], [7.09, 10.63, 2.88], [10.2, 3.37, 3.68], [8.5, 0.55, 10.69], [2.97, 0.75, 10.37], [1.32, 7.42, 4.8], [1.5, 9.95, 5.44], [7.15, 2.81, 1.37], [9.39, 8.08, 9.07], [4.57, 2.94, 5.94], [4.78, 7.03, 9.32], [3.97, 8.95, 4.95], [3.44, 6.36, 2.9], [8.66, 2.64, 9.11], [2.7, 4.9, 5.34], [5.15, 5.61, 0.93], [1.61, 5.57, 8.15], [4.55, 4.95, 7.72], [9.09, 10.43, 7.83], [2.98, 8.17, 0.49], [2.46, 5.17, 0.13], [3.38, 7.43, 6.95], [3.68, 0.21, 6.87]]}}, "density": {"method": "The volume that VASP's r²SCAN+rVV10 gave after the learned potential's quench.", "known_error": "It was 4% from the measured density (root mean square) in 45 oxide glasses and dense films.", "g_per_cm3": 8.59}, "thermal_conductivity": {"method": "Calculated by the harmonic theory of Allen and Feldman, in r²SCAN+rVV10 without spin, by our plane-wave PAW DFT code. That relaxed the cell's atoms again at its volume, to 0.003 eV/Å, and found its force constants by perturbation theory, at 500 eV and Γ. They were interpolated to 4×4×4 wavevectors, with the long-ranged forces of the Born charges. A mode's diffusivity sums its couplings to the others by the heat flux, and we gave that sum's delta function a Gaussian's standard deviation of 1.1 meV, which is four spacings of the lower half of the modes. The modes have Bose–Einstein statistics, and the structure is frozen at every temperature. Anharmonicity, the long free paths of sound waves, any electrons' heat and a film's interfaces are left out.", "known_error": "It usually reads low, and it failed its check on films. For about 55 bulk oxide glasses at room temperature, it gave a median 0.8 of the measured value, and 0.65 to 1.1 for eight in ten. About a quarter of those were measured as diffusivities, which we multiplied by our own heat capacities. For 19 oxide and nitride films the median was 0.8 too, but that range was 0.5 to 1.6, and it predicted the changes between one laboratory's films no better than assuming none. In–Zn and In–Ga–Zn oxides read 0.45 to 0.75, and no oxide of Hf or Zr could be checked. Other temperatures are nearly unchecked, and the cold values can be much lower still, as Si₃N₄'s was at 100 K.", "at_300_k_w_per_m_k": 0.745, "along_x_y_and_z_at_300_k_w_per_m_k": [0.733, 0.782, 0.72], "by_temperature_w_per_m_k": {"100 K": 0.368, "150 K": 0.505, "200 K": 0.611, "250 K": 0.689, "300 K": 0.745, "400 K": 0.816, "500 K": 0.855, "600 K": 0.879}}, "dielectric_response": {"method": "Perturbation theory in r²SCAN+rVV10 by our DFT code, on a shifted 2×2×2 mesh, with the ions' part from the harmonic modes at Γ. One soft mode can dominate that part in a cell.", "known_error": "These weren't themselves checked against measurements. In 356 oxide cells both constants were a median 2% above those of a method in VASP, whose static constant erred by about 25% against measured oxides. That one was 1.6 to 1.8 times too high for five of nine films with much La or Zr, and only 0.4 to 0.6 of the four highest measured constants, those of Nb₂O₅, SrTa₂O₆, LaLuO₃ and a bismuth borate.", "electronic_dielectric_constant": 3.94, "static_dielectric_constant": 15.5, "mean_born_charges_e": {"Al": 2.92, "Hf": 4.83, "Lu": 3.65, "O": -2.38}}, "run_times": ["r²SCAN+rVV10 relaxation, perturbation theory with a field and Allen–Feldman sums in our DFT code (100 atoms): 828 s on 16 vCPUs (AMD EPYC)."]}